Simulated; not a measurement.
{"material": "amorphous SiO₂/largely crystalline HfO₂ with an oxide layer of 50% Mg and 50% Sr, at 10.9×10¹⁴ cations/cm²", "family": "thinner and thicker dipole layers between amorphous silica and largely crystalline hafnia", "design": {"dopant": "Mg", "codopant": "Sr", "share": 50, "cations": 12}, "added_cations_1e14_per_cm2": {"Mg": 5.44, "Sr": 5.44}, "method": "Learned potentials made this structure. NEP89 quenched the two films, and PET-MAD relaxed them, and then, with every mass set to 25 u, melted the middle of the stack at 5000 K, held it at 3200 K for 4.5 ps, cooled it to 1400 K in 9 ps and then to 100 K, and relaxed it. r²SCAN at 500 eV (PAW, Γ point, dipole correction) then relaxed it for up to 12 steps, towards 0.12 eV/Å. Atoms tagged 0 stayed where the potentials put them, and those tagged 2 moved as one body. The undoped stacks' and crystalline oxides' values were calculated beforehand in the DFT code, with the same PAW files. A threshold shift is the vacuum step of a blank, which is the same stack with a layer of HfO₂, less this stack's. The blank's layer has as many cations as this one. What HSE06 adds to the blank is taken from a blank with eight. No cell was tested for whether bonds still join the silica to the hafnia.", "check_against_measurements": "At this dose the method failed its check. With La, Al and Y, mean shifts from the blank were 0.37 V off, where predicting no shift gives 0.29, though the three came out in the measured order. From the stack with no layer, which wasn't the check's zero, they were 0.20 V off. The measured values were interpolated or scaled from other doses, and the other elements and quantities are unchecked at this one. Measured with Mg alone, in other stacks: −0.2 V (Ritzenthaler et al., ICICDT 2015) and −0.5 V (Sato et al., VLSI Symposium 2008), both at unknown doses. Measured with Sr alone, in other stacks: the most negative of five caps of unknown dose (Kirsch et al., Applied Physics Letters, 2008), whose shifts were 0.25 to 0.6 V in size (Sivasubramani et al., VLSI Symposium 2007).", "limits": "There is no silicon channel, gate metal or fixed charge, and the layer was put at the interface by hand. The potentials have no explicit long-range electrostatics. PET-MAD's energies favour large dipoles more than r²SCAN's do, so it probably exaggerates differences between layers. The slab's free faces can set its gap. The melt's height is fixed by an assumed volume for each oxide, which the added thickness mostly repeats.", "note": "This is one small glass. Its step scatters from glass to glass by 0.6 to 1.2 V, depending on the layer, so only the mean of many is a prediction. A state's shares are as the DFT code divides it among the atoms, and another division would give other shares.", "zero_of_the_shifts": "The blank only adds HfO₂ to HfO₂, which should shift nothing, yet its vacuum step lies 0.41 ± 0.05 V from that of the stack with no layer, for an unknown cause. So the zero of these shifts is unsure by about that much, and those from the blank were mostly more negative than the measured ones.", "threshold_shift_of_all_cells_V": {"mean": -1.234, "standard_error": 0.091, "cells": 128, "mean_from_the_stack_with_no_layer": -0.824}, "r2SCAN": {"vacuum_step_hafnia_less_silica_eV": 1.334, "slab_gap_eV": 2.807, "highest_filled_state_shares": {"O": 0.95, "Si": 0.0, "Hf": 0.04, "Mg": 0.0, "Sr": 0.0}, "lowest_empty_state_shares": {"O": 0.65, "Si": 0.16, "Hf": 0.0, "Mg": 0.06, "Sr": 0.12}, "threshold_shift_V": -3.144, "largest_force_left_eV_per_angstrom": 0.077, "dopants": {"Mg": {"effective_coordination_number": 4.2, "oxygen_bond_angstrom": 2.017, "share_of_its_oxygens_on_Si": 0.64, "share_of_its_oxygens_on_Hf": 0.36}, "Sr": {"effective_coordination_number": 4.39, "oxygen_bond_angstrom": 2.457, "share_of_its_oxygens_on_Si": 0.71, "share_of_its_oxygens_on_Hf": 0.38}}, "Si_O_Si_bridges": 38, "oxygens_on_one_Si": 20, "O_O_bonds": 0}, "structure_from_the_learned_potentials": {"cell_angstrom": [10.5, 10.5, 30.0], "elements": "O Si Si Si O O O Si O O O Si Si O Si O Si Si Si O Si O O Si O O O Si Si O O O O O Si O O Si O O Si O O O O Si O O Si O O O O Si O Si O O O Si Si O O Si O O O O O O O O Hf O O Hf O O O O Hf O O Hf Hf O Hf O O O Hf O Hf O O O O O Hf O Hf O O O Hf O O Hf O O Hf Hf O O Hf O O O O Hf Hf O O O O Hf O Hf O O Hf O O O Hf O O O Hf O Hf O O Hf Mg O Mg Sr O O Sr O O O Sr O Sr Sr Mg Sr Mg O O O O Mg O Mg", "tags": "111000111110010001101110010110011100010110000011001010110000011100100001212122111212211222111112212121112212111121222211221111222212112222221121111111111111111111111111", "positions_angstrom": [[10.351, 5.87, 12.559], [2.864, 4.085, 11.425], [6.369, 7.472, 9.466], [1.159, 3.825, 6.214], [6.919, 7.622, 6.23], [6.469, 1.469, 6.451], [9.901, 4.266, 10.105], [8.155, 0.049, 12.919], [7.573, 9.764, 16.101], [9.704, 10.35, 13.132], [3.453, 8.954, 11.355], [8.874, 3.632, 6.54], [10.361, 4.846, 8.715], [2.092, 5.679, 13.952], [3.841, 4.795, 6.018], [1.033, 4.197, 7.801], [7.846, 0.888, 7.129], [8.169, 1.052, 10.235], [4.416, 9.784, 10.32], [4.77, 3.497, 5.619], [8.439, 2.755, 14.161], [9.813, 1.055, 10.18], [1.439, 7.954, 12.566], [8.081, 8.376, 7.114], [1.217, 0.791, 8.451], [7.572, 1.485, 13.477], [1.856, 8.238, 7.632], [2.13, 0.236, 17.139], [0.445, 0.017, 9.646], [8.982, 2.022, 6.833], [10.392, 9.069, 9.084], [4.616, 5.837, 14.604], [5.542, 8.65, 10.108], [7.535, 2.425, 10.728], [2.26, 1.358, 7.348], [3.602, 4.779, 7.617], [3.718, 9.927, 8.842], [6.715, 8.866, 15.046], [2.317, 4.683, 5.426], [7.785, 10.398, 11.315], [3.486, 4.797, 14.219], [7.567, 8.204, 8.673], [1.594, 2.268, 6.2], [10.159, 4.002, 5.588], [4.715, 6.122, 5.696], [6.066, 3.047, 6.502], [2.215, 5.593, 11.359], [4.833, 0.682, 10.891], [0.318, 7.854, 8.107], [0.245, 6.421, 8.881], [1.243, 10.274, 11.061], [8.157, 9.908, 6.573], [2.306, 10.413, 13.376], [4.162, 3.597, 8.56], [5.104, 8.972, 15.232], [1.39, 6.332, 12.607], [7.372, 3.883, 5.978], [3.384, 2.216, 8.161], [7.768, 0.681, 8.714], [3.17, 9.232, 7.465], [5.41, 7.195, 6.706], [3.972, 3.88, 10.158], [6.975, 6.533, 10.616], [2.139, 9.372, 12.152], [5.585, 6.609, 8.221], [2.811, 0.039, 6.572], [3.227, 3.686, 15.34], [9.612, 7.793, 6.987], [8.996, 4.578, 7.862], [4.389, 8.449, 6.774], [5.712, 3.369, 8.074], [3.872, 4.067, 12.735], [4.226, 10.481, 24.146], [1.923, 7.075, 18.835], [5.698, 10.482, 22.761], [3.351, 0.097, 20.457], [2.934, 8.739, 24.518], [8.218, 6.98, 22.566], [7.101, 8.757, 20.942], [9.496, 4.998, 20.096], [0.402, 1.657, 19.188], [8.222, 3.481, 22.567], [1.865, 8.764, 20.917], [4.226, 3.482, 24.148], [6.81, 5.234, 23.052], [4.342, 5.259, 20.55], [0.616, 5.407, 18.949], [5.693, 6.983, 22.758], [0.127, 1.731, 24.569], [0.127, 8.733, 24.571], [7.87, 1.095, 17.141], [6.305, 5.356, 17.001], [8.252, 3.32, 20.39], [7.089, 1.593, 20.938], [1.81, 5.308, 20.827], [2.973, 10.483, 22.56], [5.374, 8.73, 24.574], [2.041, 10.42, 18.801], [9.478, 3.481, 24.149], [0.067, 5.24, 17.079], [1.56, 5.236, 23.047], [1.793, 1.654, 20.815], [9.636, 1.726, 20.801], [1.426, 3.47, 18.899], [1.563, 1.734, 23.045], [0.442, 6.985, 22.756], [7.158, 7.082, 18.949], [6.813, 1.732, 23.054], [4.128, 3.893, 18.441], [9.621, 8.676, 20.861], [5.826, 8.783, 19.369], [8.446, 6.893, 20.471], [5.698, 3.483, 22.761], [7.107, 5.297, 20.911], [1.562, 8.734, 23.044], [0.447, 10.484, 22.755], [0.125, 5.233, 24.571], [5.372, 5.233, 24.574], [9.035, 2.339, 18.466], [3.122, 3.571, 20.262], [9.476, 6.982, 24.148], [8.224, 10.476, 22.568], [4.614, 7.19, 18.755], [6.709, 3.468, 19.183], [6.127, 1.837, 17.12], [8.503, 10.484, 20.508], [2.971, 3.484, 22.564], [9.481, 10.48, 24.147], [8.184, 5.234, 24.522], [8.187, 1.734, 24.523], [0.546, 8.706, 19.435], [2.931, 5.238, 24.517], [4.267, 1.916, 20.47], [9.954, 10.315, 18.966], [6.812, 8.732, 23.051], [2.966, 6.992, 22.562], [0.446, 3.484, 22.756], [2.934, 1.735, 24.517], [4.223, 6.984, 24.146], [5.375, 1.732, 24.574], [3.274, 6.985, 20.434], [0.824, 1.211, 17.089], [8.184, 8.732, 24.524], [5.772, 5.2, 18.937], [4.343, 2.752, 16.808], [9.861, 7.17, 18.886], [6.42, 5.431, 15.078], [3.572, 7.216, 16.577], [4.386, 8.721, 20.812], [2.225, 9.304, 16.379], [8.505, 6.587, 16.982], [7.284, 7.296, 14.902], [7.298, 10.402, 18.847], [4.728, 10.399, 18.963], [8.336, 7.328, 12.54], [9.903, 2.806, 13.363], [0.705, 3.312, 15.958], [7.405, 4.444, 9.686], [3.5, 10.113, 15.032], [5.631, 2.298, 12.232], [0.624, 1.152, 12.676], [3.348, 1.063, 16.447], [7.174, 9.388, 13.511], [8.77, 2.293, 15.667], [7.502, 4.076, 14.012], [5.827, 1.622, 19.27], [1.69, 3.015, 11.663], [10.444, 3.994, 11.9]]}, "structure_after_r2SCAN": {"cell_angstrom": [10.5, 10.5, 30.0], "elements": "O Si Si Si O O O Si O O O Si Si O Si O Si Si Si O Si O O Si O O O Si Si O O O O O Si O O Si O O Si O O O O Si O O Si O O O O Si O Si O O O Si Si O O Si O O O O O O O O Hf O O Hf O O O O Hf O O Hf Hf O Hf O O O Hf O Hf O O O O O Hf O Hf O O O Hf O O Hf O O Hf Hf O O Hf O O O O Hf Hf O O O O Hf O Hf O O Hf O O O Hf O O O Hf O Hf O O Hf Mg O Mg Sr O O Sr O O O Sr O Sr Sr Mg Sr Mg O O O O Mg O Mg", "tags": "111000111110010001101110010110011100010110000011001010110000011100100001212122111212211222111112212121112212111121222211221111222212112222221121111111111111111111111111", "positions_angstrom": [[10.457, 5.618, 12.638], [2.934, 3.97, 11.399], [6.391, 7.437, 9.466], [1.159, 3.825, 6.214], [6.919, 7.622, 6.23], [6.469, 1.469, 6.451], [9.916, 4.25, 10.103], [8.246, -0.21, 12.841], [7.78, 9.49, 15.913], [9.797, 10.084, 13.029], [3.406, 8.756, 11.24], [8.874, 3.632, 6.54], [10.361, 4.846, 8.715], [2.264, 5.552, 13.938], [3.841, 4.795, 6.018], [1.033, 4.197, 7.801], [7.846, 0.888, 7.129], [8.191, 0.982, 10.247], [4.392, 9.694, 10.328], [4.77, 3.497, 5.619], [8.561, 2.497, 14.062], [9.835, 1.036, 10.18], [1.422, 7.779, 12.513], [8.081, 8.376, 7.114], [1.217, 0.791, 8.451], [7.673, 1.2, 13.458], [1.856, 8.238, 7.632], [2.277, -0.097, 16.968], [0.463, -0.0, 9.648], [8.982, 2.022, 6.833], [10.392, 9.069, 9.084], [4.78, 5.59, 14.583], [5.56, 8.616, 10.091], [7.54, 2.324, 10.794], [2.26, 1.358, 7.348], [3.602, 4.779, 7.617], [3.718, 9.927, 8.842], [6.87, 8.585, 14.924], [2.317, 4.683, 5.426], [7.842, 10.258, 11.238], [3.62, 4.6, 14.178], [7.567, 8.204, 8.673], [1.594, 2.268, 6.2], [10.159, 4.002, 5.588], [4.715, 6.122, 5.696], [6.066, 3.047, 6.502], [2.265, 5.465, 11.346], [4.773, 0.555, 11.004], [0.318, 7.854, 8.107], [0.245, 6.421, 8.881], [1.272, 10.176, 11.031], [8.157, 9.908, 6.573], [2.364, 10.204, 13.32], [4.162, 3.597, 8.56], [5.27, 8.704, 15.099], [1.469, 6.155, 12.631], [7.372, 3.883, 5.978], [3.384, 2.216, 8.161], [7.768, 0.681, 8.714], [3.17, 9.232, 7.465], [5.41, 7.195, 6.706], [4.032, 3.863, 10.136], [7.008, 6.465, 10.572], [2.133, 9.191, 12.094], [5.585, 6.609, 8.221], [2.811, 0.039, 6.572], [3.369, 3.409, 15.21], [9.612, 7.793, 6.987], [8.996, 4.578, 7.862], [4.389, 8.449, 6.774], [5.712, 3.369, 8.074], [3.971, 3.928, 12.67], [4.473, 10.137, 23.961], [2.164, 6.748, 18.66], [5.946, 10.138, 22.576], [3.576, -0.25, 20.281], [3.181, 8.394, 24.333], [8.466, 6.636, 22.382], [7.351, 8.427, 20.745], [9.715, 4.654, 19.897], [0.622, 1.324, 19.044], [8.469, 3.137, 22.383], [2.126, 8.434, 20.728], [4.474, 3.137, 23.964], [7.058, 4.89, 22.868], [4.582, 4.914, 20.399], [0.852, 5.078, 18.798], [5.941, 6.638, 22.574], [0.374, 1.387, 24.384], [0.374, 8.388, 24.387], [8.064, 0.805, 17.003], [6.639, 4.992, 16.889], [8.471, 2.982, 20.214], [7.324, 1.236, 20.753], [2.044, 4.969, 20.624], [3.22, 10.138, 22.376], [5.621, 8.386, 24.389], [2.256, 10.088, 18.612], [9.725, 3.137, 23.964], [0.355, 4.994, 16.895], [1.807, 4.892, 22.862], [2.026, 1.306, 20.624], [9.867, 1.4, 20.628], [1.634, 3.126, 18.678], [1.811, 1.389, 22.861], [0.69, 6.64, 22.571], [7.406, 6.781, 18.761], [7.061, 1.387, 22.869], [4.334, 3.609, 18.265], [9.872, 8.338, 20.709], [6.053, 8.443, 19.196], [8.678, 6.57, 20.295], [5.945, 3.138, 22.577], [7.337, 4.971, 20.697], [1.81, 8.39, 22.86], [0.694, 10.139, 22.57], [0.372, 4.889, 24.387], [5.619, 4.889, 24.39], [9.246, 2.02, 18.303], [3.356, 3.237, 20.086], [9.723, 6.638, 23.964], [8.472, 10.131, 22.384], [4.856, 6.838, 18.588], [6.901, 3.094, 19.029], [6.314, 1.516, 16.922], [8.729, 10.148, 20.341], [3.218, 3.14, 22.38], [9.728, 10.135, 23.963], [8.432, 4.89, 24.338], [8.434, 1.39, 24.339], [0.772, 8.377, 19.286], [3.178, 4.894, 24.333], [4.487, 1.579, 20.271], [10.177, 9.98, 18.815], [7.059, 8.388, 22.867], [3.214, 6.647, 22.378], [0.693, 3.14, 22.572], [3.182, 1.39, 24.332], [4.47, 6.639, 23.962], [5.622, 1.387, 24.39], [3.523, 6.643, 20.272], [0.951, 0.832, 16.909], [8.432, 8.387, 24.34], [6.035, 4.863, 18.803], [4.52, 2.424, 16.696], [10.104, 6.834, 18.735], [6.586, 5.151, 15.009], [3.634, 6.906, 16.543], [4.641, 8.379, 20.638], [2.373, 8.981, 16.189], [8.773, 6.297, 16.818], [7.438, 7.021, 14.784], [7.518, 10.1, 18.658], [4.94, 10.047, 18.772], [8.482, 7.069, 12.514], [9.994, 2.534, 13.222], [0.891, 2.982, 15.918], [7.397, 4.337, 9.746], [3.661, 9.805, 14.902], [5.688, 2.101, 12.39], [0.695, 0.939, 12.698], [3.487, 0.761, 16.283], [7.286, 9.09, 13.364], [8.953, 2.08, 15.552], [7.593, 3.789, 13.839], [6.053, 1.257, 19.125], [1.784, 2.874, 11.574], [10.532, 3.794, 11.85]]}, "run_times": ["melt and quench of 2 cells with the learned potential PET-MAD, 64 runs (168 atoms): 3,238 to 5,884 s each on 4 vCPUs (AMD EPYC, Intel Xeon).", "r²SCAN relaxation, 128 runs (168 atoms): 125 to 979 s each on 16 vCPUs (AMD EPYC, Intel Xeon).", "HSE06 single point, 4 runs (168 atoms): 448 to 914 s each on 16 vCPUs (AMD EPYC, Intel Xeon)."]}